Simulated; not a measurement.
{"formula": "Ag4CdSi2S7", "space_group": "Cc", "property": "point defect", "of": {"defect": "Sr on Ag's site", "site": ["Ag", "4a", 0, 0.1034, 0]}, "method": {"name": "r²SCAN supercell at one k-point, searched from several starting structures in PBEsol, corrected for its size, and set against HSE06's band edges", "program": "VASP 6.6.1, with our DFT code for the band edges and the permittivity, and pydefect 0.10.1 for the correction"}, "notes": ["This Sr has its usual valence at a charge of +1, so at −1 the last electrons may be trapped on the host's atoms beside it. Only the nearest neighbours are listed, so longer bonds may be left out.", "The remaining notes are on the crystal's structure and ground state.", "r²SCAN puts Cu's and Ag's filled d levels too high, so such a compound's gap is typically 0.6 to 1.1 eV too narrow, and can close."], "structure": {"cell": {"a": 17.219, "b": 6.712, "c": 10.566, "beta": 93.35}, "sites": [["Ag", "4a", 0, 0.1034, 0], ["Ag", "4a", 0.0675, 0.2875, 0.3618], ["Ag", "4a", 0.219, 0.3033, 0.077], ["Ag", "4a", 0.2705, 0.1688, 0.46], ["Cd", "4a", 0.426, 0.1659, 0.1719], ["Si", "4a", 0.1362, 0.1856, 0.7157], ["Si", "4a", 0.3457, 0.3276, 0.7883], ["S", "4a", 0.0475, 0.3237, 0.8185], ["S", "4a", 0.1088, 0.1121, 0.1717], ["S", "4a", 0.1591, 0.3472, 0.5535], ["S", "4a", 0.2416, 0.1769, 0.8528], ["S", "4a", 0.3173, 0.3661, 0.2633], ["S", "4a", 0.3861, 0.1952, 0.6218], ["S", "4a", 0.4312, 0.2795, 0.9381]], "relaxed_in": "r²SCAN", "starting_structure": "a guess, made by putting other elements into another crystal's structure, and relaxing or resizing it with learned potentials"}, "values": {"host_band_gap_eV": 2.38, "stable_charges": [1, -1], "transition_levels": [{"charges": "+1/-1", "above_valence_band_eV": 2.12, "below_conduction_band_eV": 0.26}], "formation_energy_with_fermi_level_at_valence_band_top_eV": {"+1": 0.03, "-1": 4.28}, "formation_energy_with_fermi_level_in_mid_gap_eV": 1.22, "growth_for_these_energies": {"favours_the_defect": "most", "chemical_potentials_from_elements_at_0_K_eV": {"Sr": -4.79, "Ag": 0.0}, "in_equilibrium_with": ["elemental Ag", "solid SiS₂ from the Materials Project", "solid Ag₁₀Si₃S₁₁ from the Materials Project", "solid SrAg₂SiS₄ from Alexandria"]}}, "ground_state": {"method": "r²SCAN", "program": "our DFT code", "energy_above_hull_meV_per_atom": 5, "magnetic_order": "none"}, "notes_on_the_results": {"notes": ["Charges from +1 to −1 were calculated, in a supercell of 84 atoms whose images lie 10.6 Å apart. There, at one mean-value k-point, away from Γ, VASP relaxed 13 defect structures with PBEsol, and then, with r²SCAN, the best at each charge that the defect held. A relaxation stops, often at its first step in the second functional, once it is predicted to gain under 4 meV more in the first or 8 meV in the second, and that gain is counted. One that runs out of steps may have up to 50 meV left. The size correction (after Kumagai and Oba) uses a static permittivity of 9.4 to 9.5 by axis. Of three sites it is on the one that is lowest at a charge of +1, by 0.13 and 0.17 eV in PBEsol. Its other charges were started only there, and on another site its levels may differ. Of the four sites that Ag has, only three were calculated.", "Aligned by the mean electrostatic potential, HSE06's valence-band top lies 0.50 eV below r²SCAN's, and its conduction-band bottom 0.19 eV above r²SCAN's, whose gap is 1.69 eV with the supercell's settings. Unless it is said below, a deep level stays put while those edges move, so its depth changes by that edge's shift.", "The level (+1/−1) takes more than one electron at once (negative U), and there the charge 0 lies 0.22 eV higher by a hydrogen-like estimate.", "At a charge of +1, it has 5 S at 2.83 to 3.22 Å, where Ag had 4 S at 2.53 to 2.76 Å, and lies 0.4 Å off the site. At a charge of −1, it has 5 S at 2.88 to 3.25 Å, 1 Si at 3.32 Å and 1 Ag at 3.45 Å, where Ag had 4 S at 2.53 to 2.76 Å and 1 Ag at 3.25 Å, and lies 0.4 Å off the site, and one Si atom has moved 1.1 Å towards the defect's site.", "These energies put the crystal 5 meV per atom above its competing phases of other formulas, which is within the functional's error, so it is taken as level with them, which narrows the chemical potentials' range or fixes them.", "At a charge of −1 the extra electrons spread widely from each of the search's usual starting structures that settled in PBEsol, whose conduction band lies too low. So four distorted starting structures were relaxed again at a k-point where that band lies 0.60 eV higher. The lowest structure that kept those electrons localised was relaxed in r²SCAN at the usual k-point, and kept them there too."], "on_the_method": {"known_error": "Twenty donors' levels were 0.15 eV from measured ones on average, but the seven deeper than 0.1 eV were 0.4 off and the worst 1.4; formation energies were 0.5 eV off for Schottky and Frenkel pairs, nearly all in halides, and a like calculation of neutral oxygen vacancies was 0.8 eV off."}}, "run_times": {"this_property": ["Our DFT code, r²SCAN single point (28 atoms, 24 k-points): 44 s on 4 vCPUs (AMD EPYC).", "Our DFT code, HSE06 single point with band energies (28 atoms, 30 k-points, bands at 2 k-points): 7.4 min on 32 vCPUs (AMD EPYC).", "Our DFT code, r²SCAN single point with band energies (28 atoms, 36 k-points, bands at 4 k-points): 16 s on 16 vCPUs (AMD EPYC).", "Our DFT code, r²SCAN DFPT Γ-point phonons, permittivity and Born charges with their ground state (28 atoms, 24 k-points, further k-points of its own for the field's response): 5.5 min on 16 vCPUs (AMD EPYC).", "pydefect, finite-size charge corrections, 16 runs: 2 to 3 s each on 4 vCPUs (Intel Xeon), summing to 33 s.", "Its runs, timed or not, include those on the perfect crystal, and any on an element, but not those behind its hull of competing phases."]}}